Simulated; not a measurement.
{"formula": "Ta2FePtSn2", "space_group": "I-42d", "property": "effective masses", "method": {"name": "r²SCAN without spin–orbit coupling or phonons, as the bare bands' conductivity masses, averaged over each edge's carriers at 300 K", "program": "The DFT code and BoltzTraP2 26.3.1", "known_error": "We have no test on the edges of a gap that may lie between d levels, whose masses depend strongly on the functional."}, "notes": ["A carrier's mass is the harmonic mean over directions.", "The distance to the next band is the least at one k-point, among the states within 0.1 eV of the edge.", "Spin–orbit coupling on its heavy atoms can change the masses markedly.", "Spin–orbit coupling splits a degenerate valence top, and can make the holes' density-of-states mass lighter.", "Coordinates of k are in the reciprocal axes of the conventional cell.", "The remaining notes are on the crystal's structure and ground state.", "r²SCAN puts the magnetic metals Cr, Fe and Co too low in energy beside many of their compounds, so one that has been made can seem unstable, most of all where that element is among its competing phases.", "In an intermetallic compound, boride, carbide or silicide of a transition metal, the gap in r²SCAN can be too wide as well as too narrow."], "caution": "Some of these results are doubtful; see the notes after them.", "structure": {"cell": {"a": 6.107, "c": 12.094}, "sites": [["Ta", "8d", 0.2348, 0.25, 0.125], ["Fe", "4a", 0, 0, 0], ["Pt", "4b", 0, 0, 0.5], ["Sn", "8d", 0.7638, 0.25, 0.125]], "relaxed_in": "r²SCAN", "starting_structure": "a calculated one from the Open Quantum Materials Database"}, "values": {"electron_mass_mₑ": 0.36, "electron_masses_by_direction_mₑ": {"in the ab plane": 0.35, "along c": 0.38}, "electron_density_of_states_mass_mₑ": 0.78, "effective_density_of_conduction_states_at_300_K_per_cm3": 1.7e+19, "conduction_bottom_at": "Γ", "distance_to_the_next_conduction_band_eV": 0.0, "hole_mass_mₑ": 1.6, "hole_masses_by_direction_mₑ": {"in the ab plane": 1.1, "along c": 12}, "hole_density_of_states_mass_mₑ": 4.6, "effective_density_of_valence_states_at_300_K_per_cm3": 2.5e+20, "valence_top_at": "zone-boundary point k = (0.5, 0.5, 0)", "distance_to_the_next_valence_band_eV": 0.0}, "ground_state": {"method": "r²SCAN", "program": "dft", "energy_above_hull_meV_per_atom": 9, "magnetic_order": "none"}, "notes_on_the_results": {"notes": ["Two bands meet at the valence top.", "With spin–orbit coupling the conduction bottom is at the zone-boundary point k = (0, 0, 1), so the electrons' masses may differ from these.", "The remaining notes are on the crystal's structure and ground state.", "The crystal lies 9 meV per atom above another structure of this formula, one from our own calculations in space group R3m."]}, "run_times": {"this_property": ["r²SCAN single point with band energies (12 atoms, 75 k-points, bands at 30 k-points): 22 s on 4 vCPUs (AMD EPYC).", "r²SCAN single point with band energies, 5 runs (12 atoms, 75 k-points): from 22 s (bands at 173 k-points) to 33 s (bands at 320 k-points) on 16 vCPUs (AMD EPYC), summing to 2.4 min.", "BoltzTraP2, band interpolation and Boltzmann transport (12 atoms, 10 bands, 591 irreducible k-points): 17 s on 4 vCPUs (AMD EPYC).", "Together these used 40 vCPU-minutes."]}}